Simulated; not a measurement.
{"formula": "Ba3SiO5", "space_group": "P-43m", "property": "band gap", "method": {"name": "HSE06, without phonons or spin–orbit coupling, but for the values that name the coupling", "program": "dft"}, "values": {"band_gap_eV": 4.43, "gap_type": "direct", "valence_top_at": "Γ", "conduction_bottom_at": "Γ", "least_direct_gap_eV": 4.43, "band_gap_with_spin_orbit_eV": 4.41}, "structure": {"cell": {"a": 5.488}, "sites": [["Ba", "3c", 0, 0.5, 0.5], ["Si", "1a", 0, 0, 0], ["O", "1b", 0.5, 0.5, 0.5], ["O", "4e", 0.173, 0.173, 0.173]], "relaxed_in": "r²SCAN", "starting_structure": "a calculated one from the Open Quantum Materials Database"}, "ground_state": {"method": "r²SCAN", "program": "dft", "energy_above_hull_meV_per_atom": 89, "band_gap_eV": 3.46, "magnetic_order": "none"}, "notes_on_the_results": {"notes": ["The gap with spin–orbit coupling is HSE06's, less the 0.02 eV that the coupling takes from the gap in r²SCAN on this structure.", "The remaining notes are on the crystal's structure and ground state.", "The crystal lies 89 meV per atom above another structure of this formula, a measured one (COD 2106454) in space group I4/mcm."], "on_the_method": {"known_error": "In our tests on crystals other than halides to which it gave 4 to 6 eV, HSE06 missed 14 measured band gaps by 0.4 eV on average, nearly always too narrow, and 28 edges of absorption by as much, either way."}}, "run_times": {"this_property": ["HSE06 single point (9 atoms, 32 k-points): 8 s on 16 vCPUs (AMD EPYC).", "r²SCAN+SOC single point with band energies (9 atoms, 54 k-points, with a search for the band edges over many further k-points): 18 s on 16 vCPUs (AMD EPYC).", "Together these used 6.9 vCPU-minutes.", "Of these, the runs added for a study of the band edges with spin–orbit coupling (methods run: r²SCAN+SOC) used 4.8 vCPU-minutes.", "A calculation may also rest on runs that weren't added for it."]}}